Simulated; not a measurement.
{"formula": "La2CoPtN", "space_group": "P4/mmm", "property": "optical response and colour of a metal", "method": {"name": "r²SCAN", "program": "dft", "known_error": "In our tests on 21 metals, its reflectance near 633 nm missed the measured one by 4 percentage points in the median, but by 19 to 28 in copper, TiN and AuAl₂, and in an earlier test by 38 in VN."}, "notes": ["The spectrum is that of independent particles, without local fields or spin–orbit coupling. The free electrons' damping isn't calculated, but taken as 0.1 eV. The transitions between bands are smeared by 0.1 eV, and their lifetimes, which would smooth peaks and dips, are left out.", "A reflectance is a flat surface's at normal incidence, and the colour is that of its mirror reflection in daylight. They and ε are means over polarisations. The film is free-standing and has that mean ε, and the sunlight is AM1.5G. The sphere is far smaller than the wavelength, and a value for a range is a mean over photon energy.", "These are the figures of the magnetic order that is given, and can change much with that order. The plasma energy and colour can be far off if the moments are false. r²SCAN misplaces the f levels of La, so the transitions from or to them are unreliable.", "The lowest plasmon is taken as the first energy at which ε₁ rises through zero with an ε₂ under 2, or under 5 if that zero is sharp. The strongest peak of energy loss can lie far higher. Over 8 eV ε₁ often grazes zero, so the plasmon can be many eV wide, and another zero could have counted. Its energy hasn't been tested against measurement.", "The remaining notes are on the crystal's structure and ground state.", "r²SCAN can give a metal moments that are too large, or that the real one lacks, and can choose the wrong order.", "r²SCAN puts the magnetic metals Cr, Fe and Co too low in energy beside many of their compounds, so this crystal's energy above the hull may be too high."], "structure": {"cell": {"a": 5.198, "c": 3.655}, "sites": [["La", "2e", 0, 0.5, 0.5], ["Co", "1a", 0, 0, 0], ["Pt", "1c", 0.5, 0.5, 0], ["N", "1b", 0, 0, 0.5]], "relaxed_in": "r²SCAN", "starting_structure": "a calculated one from the Alexandria database"}, "values": {"unscreened_plasma_energy_of_free_electrons_eV": 3.47, "polarisation_of_plasmon_and_onset": "along c", "lowest_plasmon_eV": 10.6, "interband_onset_eV": null, "reflectance_percent": {"450 nm": 41, "550 nm": 49, "633 nm": 51, "650 nm": 50}, "permittivity_at_633_nm": {"ε1": 0.12, "ε2": 17}, "interband_ε2": {"0.5 eV": 33, "0.75 eV": 31, "1 eV": 30, "1.25 eV": 28, "1.5 eV": 17, "2 eV": 16, "3 eV": 9.7, "5 eV": 8.8}, "colour_CIELAB": {"L*": 75, "a*": 1, "b*": 7, "C*": 7}, "sunlight_absorbed_by_an_opaque_piece_percent": 48, "daylight_through_a_10_nm_film_percent": 32, "width_of_hyperbolic_range_eV": null, "absorption_of_a_small_sphere_in_water_um2_per_um3": {"400 to 700 nm": 20, "700 to 1350 nm": 6.5}, "mean_interband_ε2_from_800_to_2500_nm": 28}, "ground_state": {"method": "r²SCAN", "program": "dft", "energy_above_hull_meV_per_atom": 135, "magnetic_order": "antiferromagnetic"}, "notes_on_the_results": {"notes": ["The free electrons' plasma energy is 3.47 eV (3.2 across c and 4.0 along c). The plasmon is given for light polarised along c, where the crystal conducts best. That polarisation's ε₁ first rises through zero at 0.70 eV, but with an ε₂ of 33 that is too damped to count as a plasmon. The lowest zero that is sharp, or has little loss, is the plasmon at 10.60 eV.", "For light polarised along c, the ε₂ of the transitions between bands is already over 1 at 0.3 eV, the lowest energy that is looked at, so no onset is given. A clear window, in which it stays under 1 just above the plasmon, is looked for only where the plasmon lies under 5 eV.", "At 633 nm, by axis, ε is 0.19 + 17i across c and −0.03 + 16i along c. Depending on the polarisation, the reflectance runs from 48 to 53%, a contrast of 5 points.", "The absorption of a small sphere of it in water has no strong, clear peak between 0.5 and 5 eV, but rises to 50 μm² per μm³ by 5 eV. The sphere's plasmon needs ε₁ near −3.5 and a small ε₂.", "From 4.40 eV to 5.15 eV, ε₁ is negative for one polarisation and positive for another, and that is the widest of several such stretches. But to count as hyperbolic it has to be larger in size than ε₂ in both, and no such range is 0.05 eV wide. Within that stretch it comes nearest at 4.68 eV, where ε is 2.9 + 8.4i across c and −1.5 + 8.9i along c.", "The order of its spins splits polarisations that the structure makes alike, so its contrast between polarisations and any hyperbolic range may owe something to that order, and aren't given as values."]}, "run_times": {"this_property": ["r²SCAN single point with independent-particle optics (10 atoms, 512 k-points, 190 bands, k·p interpolation between the k-points, spin-polarised): 4.5 min on 16 vCPUs (Intel Xeon)."]}}